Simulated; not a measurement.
{"formula": "Co2VSi", "space_group": "P4/mmm", "property": "electric field gradients and quadrupole couplings", "method": {"name": "r²SCAN", "program": "dft", "known_error": "In our tests on 74 crystals, 83 quadrupole couplings of various elements lay typically 10% from the measured ones, and within 25% four times in five, though small ones can be far off."}, "notes": ["The gradients are for atoms at rest. Vzz is the tensor's principal value of largest size. A coupling is the size of eQVzz/h, for the isotope's tabulated quadrupole moment Q (Stone, IAEA, INDC(NDS)-0833, 2021).", "The remaining notes are on the crystal's structure and ground state.", "r²SCAN puts the magnetic metals Cr, Fe and Co too low in energy beside many of their compounds, so one that has been made can seem unstable, most of all where that element is among its competing phases."], "caution": "Some of these results are doubtful; see the notes after them.", "values": {"sites": {"Co": {"Vzz_1e21_V_per_m2": -1.47, "asymmetry": 0.0, "isotope": "59Co", "quadrupole_coupling_size_MHz": 14.9, "highest_NQR_line_MHz": 3.19}, "V": {"Vzz_1e21_V_per_m2": 2.22, "asymmetry": 0.0, "Vzz_axis": "along c", "isotope": "51V", "quadrupole_coupling_size_MHz": 2.8, "highest_NQR_line_MHz": 0.599}, "Si": {"Vzz_1e21_V_per_m2": -1.55, "asymmetry": 0.0}}}, "structure": {"cell": {"a": 2.605, "c": 6.384}, "sites": [["Co", "2g", 0, 0, 0.2825], ["V", "1c", 0.5, 0.5, 0], ["Si", "1d", 0.5, 0.5, 0.5]], "relaxed_in": "r²SCAN", "starting_structure": "a calculated one from the Alexandria database"}, "ground_state": {"method": "r²SCAN", "program": "dft", "energy_above_hull_meV_per_atom": 152, "magnetic_order": "none"}, "notes_on_the_results": {"notes": ["By Löwdin's projections, V's d orbitals hold 3.94 electrons, and dxy + dx²−y² − (dxz + dyz)/2 − dz² is +0.30, with z along the axis of Vzz. These counts move charge from anions to cations, so they compare only between sites with like neighbours, and to about 0.03 electron. A positive imbalance makes Vzz more positive, but uneven p orbitals, which aren't counted, often outweigh it.", "At Co and Si, a coarser mesh of k-points may change the gradient by up to a quarter, or by 0.04 × 10²¹ V/m² where it is small.", "The remaining notes are on the crystal's structure and ground state.", "The crystal lies 152 meV per atom above another structure of this formula, one from the Materials Project in space group Fm-3m."]}, "run_times": {"this_property": ["r²SCAN single point with electric field gradients (4 atoms, 23,064 k-points): 12 s on 16 vCPUs (AMD EPYC).", "r²SCAN single point with electric field gradients (4 atoms, 8,712 k-points): 25 s on 4 vCPUs (Intel Xeon).", "r²SCAN single point (4 atoms, 4,732 k-points, spin-polarised): 1.8 min on 4 vCPUs (Intel Xeon).", "Together these used 12 vCPU-minutes."]}}